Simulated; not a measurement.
{"property": "hyperfine couplings of a paramagnetic defect, as ESR and ENDOR would see them", "host": "4H-SiC", "formula": "SiC", "defect": "B on a site of C next to an interstitial H", "symbol": "B_C–H_i", "charge": -1, "spin_S": "1/2", "lies_on": "the quasi-cubic site of C", "method": "Every coupling is calculated by DFT, and not measured, in the plane-wave PAW program VASP 6.6.1 (a patched build), with the tensors as in Szász, Hornos, Marsman and Gali (Phys. Rev. B 88, 075202). Each is under its method's name: the screened hybrid HSE06; DD-PBE0, an unscreened hybrid with a share of 1/ε∞ = 0.151 of exact exchange (with ε∞ from r²SCAN in our DFT code); the meta-GGA r²SCAN; or the GGA PBEsol. With less exact exchange a trapped carrier tends to spread further. The cell has 160 sites, on r²SCAN's lattice from our DFT code, with the Γ point alone, a cutoff of 400 eV and the PAW files B, C, H and Si_GW. The starting structure and the spin came from an earlier search over sites, shapes and spins, in r²SCAN and HSE06 in our DFT code. HSE06 relaxed it at that spin, aiming at forces under 0.05 eV/Å. Each method was then made self-consistent at that one structure and spin, from HSE06's orbitals. To show the one k-point's error, which is probably smaller in the hybrids, PBEsol was also run on a 2×2×2 Monkhorst–Pack mesh. The contact term includes VASP's perturbative term for the core's polarisation at B and C, which VASP finds with a GGA's potential in every method. It leaves out the frozen core's polarisation at Si. The calculation is scalar-relativistic, with no spin–orbit coupling, and so has no g shift and no orbital term. It has no vibrations either. Nuclear spins, moments and abundances are from EasySpin's table, after Stone (IAEA INDC(NDS)-0658 and 0650).", "lab_check": "For nuclei other than transition-metal guests' own, the method passed its check against 73 measured couplings of 45 centres: HSE06's median error in a coupling's size was 7%, with 65 within 30%. DD-PBE0's was 7%, r²SCAN's 10% and PBEsol's 19%. HSE06's median error in 16 measured quadrupole couplings' sizes was 8%, and 58 of 71 centres had the point group of their source's model. Signs weren't checked, and many of the measured values were read from abstracts or from others' tables. Another 8 measured centres have no finished calculation.", "known_error": "In tests in HSE06 on a few centres, the largest coupling of the atom with the most spin changed by up to 7% in a cell twice as large (5 centres, in SiC, AlN, Si₃N₄ and HfO₂), by up to 3% with a higher cutoff and finer grids (9 centres), and by under 1% when relaxed further (10). In the first two of those tests, weaker couplings changed by up to 11% and 6%. All of those were at the Γ point. For five more centres in smaller cells of InGaZnO₄, In₂O₃ and ZnO, three of them at a mean-value point, the higher cutoff and finer grids changed none by over 4%. In narrower gaps the spin reaches further, and the errors are larger: for Se⁺ in Si, in PBEsol, 512 sites on a mesh changed the nearest Si's coupling by about 20%, and a weaker one by over a factor of two. Each PAW file was tested on a few small radicals or free ions, against all-electron X2C in PySCF in the same functional, with the coupling's operator by our own code. Each isotope below has VASP's error in a for the worst test with s-like spin, and for the worst with pure p or d spin, whose a comes from polarisation alone, where there was such a test. Those errors are percentages of the all-electron HSE06 value, and a positive one lies on the side away from zero. With p or d spin, much of r²SCAN's and PBEsol's difference from HSE06 in a is this error in the core's treatment, so b and the atoms' spins compare the functionals more fairly. The field gradients weren't tested in that way. Quadrupole couplings of B, Zn, Ga, Ge and In may be somewhat off. Searching 61 defects again, with three times the random moves, found a lower state at 7 of their 183 stable charges (4%).", "definitions": "Couplings are for H = S·A·I, with the state's whole spin S, and include the sign of the isotope's magnetic moment. The isotropic part a is the contact term. The axial part b is half of the dipolar principal value of largest size, so an axial tensor has a + 2b along its axis and a − b across it. At g = 2, 28.0 MHz splits a line by 1 mT. Vzz is the electric field gradient's principal value of largest size, and η is |Vxx − Vyy|/|Vzz|. In the methods other than HSE06, b and Vzz are from the principal values whose axes lie nearest to HSE06's. An atom's spin is the net spin, in electrons, of all the space that is nearer to it than to any other atom, so a vacancy's is shared among its neighbours. The parts by angular momentum are those within its PAW sphere, which misses much of a diffuse orbital and can take in some of a neighbour's. Places are in Å from the defect's middle. They and the axes are in the Cartesian frame of the primitive cell below. A small v is a vacancy.", "notes": ["In the search this charge was never the lowest, at any Fermi level in the gap, so it would be seen only out of equilibrium, as after light or irradiation.", "In PBEsol on the mesh a level is partly filled, or a filled one lies above an empty one, so there the state isn't a gapped ground state at this spin."], "structure_in_HSE06": {"in_words": "One H lies between the sites, with 1 B at 1.31 Å and 2 Si at 1.68 to 1.70 Å. One B lies on a 4-fold site of C, with 1 H at 1.31 Å and 4 Si at 1.93 to 1.99 Å. Those two atoms are 1.31 Å apart.", "atoms_as_element_x_y_z_spin": ["H -0.47 0.27 -0.38 0.16", "B 0.47 -0.27 0.38 0.08", "Si -1.12 0.65 1.12 0.05", "Si 0.55 -0.31 -1.61 0.06", "Si 0.48 -2.09 1.03 0.05", "Si 2.04 0.63 1.02 0.05", "C -1.07 2.41 0.43 0.01", "C -2.62 -0.28 0.43 0.01", "C 0.52 1.50 -2.15 0.01", "C -1.04 -1.20 -2.15 0.01", "Si -1.04 2.34 -1.47 0.03", "Si -2.55 -0.27 -1.47 0.03"]}, "spin_on_all_atoms_by_element": {"HSE06": {"B": 0.08, "C": 0.26, "H": 0.16, "Si": 0.5}, "DD-PBE0": {"B": 0.08, "C": 0.27, "H": 0.15, "Si": 0.51}, "r²SCAN": {"B": 0.08, "C": 0.27, "H": 0.15, "Si": 0.5}, "PBEsol": {"B": 0.07, "C": 0.29, "H": 0.12, "Si": 0.53}, "PBEsol on the mesh": {"B": 0.06, "C": 0.29, "H": 0.11, "Si": 0.54}}, "isotopes": {"¹H": {"I": "1/2", "γ/2π_MHz/T": 42.577, "natural_abundance_percent": 99.9885, "tests_on_radicals": {"with s-like spin": {"all_electron_a_in_HSE06_MHz": 1440, "VASP's_error_percent": {"HSE06": 0, "r²SCAN": 1, "PBEsol": 0}}}}, "¹¹B": {"I": "3/2", "γ/2π_MHz/T": 13.663, "Q_barn": 0.04059, "natural_abundance_percent": 80.1, "tests_on_radicals": {"with s-like spin": {"all_electron_a_in_HSE06_MHz": 375, "VASP's_error_percent": {"HSE06": 1, "r²SCAN": 2, "PBEsol": 4}}, "with pure p spin": {"all_electron_a_in_HSE06_MHz": -22.0, "VASP's_error_percent": {"HSE06": 99, "r²SCAN": -81, "PBEsol": 5}}, "VASP's_error_in_b_in_HSE06_percent": 2}}, "²⁹Si": {"I": "1/2", "γ/2π_MHz/T": -8.465, "natural_abundance_percent": 4.6832, "tests_on_radicals": {"with s-like spin": {"all_electron_a_in_HSE06_MHz": -416, "VASP's_error_percent": {"HSE06": 1, "r²SCAN": -5, "PBEsol": 2}}, "with pure p spin": {"all_electron_a_in_HSE06_MHz": -145, "VASP's_error_percent": {"HSE06": 3, "r²SCAN": -15, "PBEsol": 8}}, "VASP's_error_in_b_in_HSE06_percent": -1}}, "¹³C": {"I": "1/2", "γ/2π_MHz/T": 10.708, "natural_abundance_percent": 1.07, "tests_on_radicals": {"with s-like spin": {"all_electron_a_in_HSE06_MHz": 288, "VASP's_error_percent": {"HSE06": 1, "r²SCAN": 9, "PBEsol": 5}}, "with pure p spin": {"all_electron_a_in_HSE06_MHz": 83.2, "VASP's_error_percent": {"HSE06": 5, "r²SCAN": 40, "PBEsol": 19}}, "VASP's_error_in_b_in_HSE06_percent": 3}}}, "about_the_shells": "No symmetry was imposed on the runs. The approximate point group has those of the crystal's operations that keep the nearby atoms within 0.07 Å (0.2 Å in a flexible network, if its bonds match), and the main spins and their couplings within 15%, in HSE06 or on a mesh if one was run. Spins and tensors are averaged over it, since the supercell and its k-point often have less symmetry than the defect. Where they split like nuclei by more than that, the group found is too low. A shell is the nuclei of one element that lie about as far from the defect's middle and whose principal values match within about 5% of the largest, by symmetry or by chance. Its values are their mean, and its place, neighbours and axis are those of one of them. Only the defect's own atoms, those with the most spin and the most strongly coupled are given, and none that lies nearly as close to the defect's image in the next cell. The values are for one frozen structure, whose spin can be gathered on fewer atoms than ESR finds. A real centre that hops or tunnels between like distortions shows their average, and one on another of the host's sites may differ.", "approximate_point_group": "Cs", "shells": [{"nucleus": "¹H", "count": 1, "role": "the defect's own and the one with the most spin in HSE06", "place_Å": "-0.47 0.27 -0.38", "neighbours": "1 B at 1.31 Å and 2 Si at 1.68 to 1.70 Å", "spin_on_each_atom": {"HSE06": 0.159, "DD-PBE0": 0.15, "r²SCAN": 0.155, "PBEsol": 0.119, "PBEsol on the mesh": 0.106}, "spin_in_its_sphere_in_HSE06": {"s": 0.041, "p": 0.004}, "isotropic_a_MHz": {"HSE06": 164, "DD-PBE0": 152, "r²SCAN": 171, "PBEsol": 113, "PBEsol on the mesh": 108}, "axial_b_MHz": {"HSE06": 6.87, "DD-PBE0": 6.59, "r²SCAN": 7.26, "PBEsol": 5.42, "PBEsol on the mesh": 4.48}, "principal_values_in_HSE06_MHz": [178, 159, 156], "axis_of_b_in_HSE06": "0.74 -0.43 0.51"}, {"nucleus": "¹¹B", "count": 1, "role": "the defect's own", "caution": "Some of these results are doubtful; see the notes after them.", "place_Å": "0.47 -0.27 0.38", "from_the_nearest_atom_with_the_most_spin_Å": 1.31, "neighbours": "1 H at 1.31 Å and 4 Si at 1.93 to 1.99 Å", "spin_on_each_atom": {"HSE06": 0.082, "DD-PBE0": 0.078, "r²SCAN": 0.079, "PBEsol": 0.066, "PBEsol on the mesh": 0.059}, "spin_in_its_sphere_in_HSE06": {"s": 0.005, "p": 0.017}, "isotropic_a_MHz": {"HSE06": 21.7, "DD-PBE0": 22.9, "r²SCAN": 19.9, "PBEsol": 24.7, "PBEsol on the mesh": 11.5}, "core's_part_of_a_in_HSE06_MHz": -2.05, "axial_b_MHz": {"HSE06": 2.96, "DD-PBE0": 2.85, "r²SCAN": 2.97, "PBEsol": 2.38, "PBEsol on the mesh": 2.35}, "principal_values_in_HSE06_MHz": [27.6, 20.1, 17.3], "axis_of_b_in_HSE06": "0.76 -0.44 0.48", "quadrupole_coupling_eQVzz/h_MHz": {"HSE06": 1.13, "DD-PBE0": 1.13, "r²SCAN": 1.16, "PBEsol": 1.12, "PBEsol on the mesh": 1.14}, "η_in_HSE06": 0.53, "notes_on_the_results": {"caution": ["Between the one k-point and the mesh, PBEsol differs by over a third in this shell's largest hyperfine coupling, so every method is rough there."]}}, {"nucleus": "²⁹Si", "count": 1, "caution": "Some of these results are doubtful; see the notes after them.", "place_Å": "0.55 -0.31 -1.61", "from_the_nearest_atom_with_the_most_spin_Å": 1.7, "neighbours": "1 H at 1.70 Å, 3 C at 1.87 to 1.89 Å and 1 B at 1.99 Å", "spin_on_each_atom": {"HSE06": 0.056, "DD-PBE0": 0.052, "r²SCAN": 0.054, "PBEsol": 0.041, "PBEsol on the mesh": 0.036}, "spin_in_its_sphere_in_HSE06": {"s": 0.014, "p": 0.011, "d": 0.012}, "isotropic_a_MHz": {"HSE06": -129, "DD-PBE0": -127, "r²SCAN": -129, "PBEsol": -123, "PBEsol on the mesh": -57.3}, "axial_b_MHz": {"HSE06": -4.1, "DD-PBE0": -3.56, "r²SCAN": -4.05, "PBEsol": -2.17, "PBEsol on the mesh": -2.68}, "principal_values_in_HSE06_MHz": [-137, -127, -124], "axis_of_b_in_HSE06": "0.48 -0.28 0.83", "notes_on_the_results": {"caution": ["Between the one k-point and the mesh, PBEsol differs by over a third in this shell's largest hyperfine coupling, so every method is rough there."]}}, {"nucleus": "²⁹Si", "count": 1, "place_Å": "-1.12 0.65 1.12", "from_the_nearest_atom_with_the_most_spin_Å": 1.68, "neighbours": "1 H at 1.68 Å, 3 C at 1.87 to 1.90 Å and 1 B at 1.98 Å", "spin_on_each_atom": {"HSE06": 0.053, "DD-PBE0": 0.049, "r²SCAN": 0.051, "PBEsol": 0.037, "PBEsol on the mesh": 0.038}, "spin_in_its_sphere_in_HSE06": {"s": 0.005, "p": 0.013, "d": 0.015}, "isotropic_a_MHz": {"HSE06": -45.8, "DD-PBE0": -39.3, "r²SCAN": -44.9, "PBEsol": -24.4, "PBEsol on the mesh": -35.7}, "axial_b_MHz": {"HSE06": -4.9, "DD-PBE0": -4.39, "r²SCAN": -4.89, "PBEsol": -3.02, "PBEsol on the mesh": -3.12}, "principal_values_in_HSE06_MHz": [-55.6, -41.7, -40.0], "axis_of_b_in_HSE06": "0.83 -0.48 0.27"}, {"nucleus": "¹³C", "count": 1, "place_Å": "2.09 -1.21 -2.16", "from_the_nearest_atom_with_the_most_spin_Å": 3.45, "neighbours": "4 Si at 1.87 to 1.88 Å", "spin_on_each_atom": {"HSE06": 0.025, "DD-PBE0": 0.024, "r²SCAN": 0.024, "PBEsol": 0.02, "PBEsol on the mesh": 0.019}, "spin_in_its_sphere_in_HSE06": {"s": 0.006, "p": 0.01}, "isotropic_a_MHz": {"HSE06": 44.8, "DD-PBE0": 44.3, "r²SCAN": 44.6, "PBEsol": 43.1, "PBEsol on the mesh": 29.8}, "core's_part_of_a_in_HSE06_MHz": -0.89, "axial_b_MHz": {"HSE06": 1.73, "DD-PBE0": 1.64, "r²SCAN": 1.71, "PBEsol": 1.27, "PBEsol on the mesh": 1.45}, "principal_values_in_HSE06_MHz": [48.2, 43.1, 43.0], "axis_of_b_in_HSE06": "-0.51 0.30 0.80"}, {"nucleus": "¹³C", "count": 1, "place_Å": "-1.08 0.62 2.99", "from_the_nearest_atom_with_the_most_spin_Å": 3.44, "neighbours": "4 Si at 1.87 to 1.89 Å", "spin_on_each_atom": {"HSE06": 0.025, "DD-PBE0": 0.024, "r²SCAN": 0.025, "PBEsol": 0.021, "PBEsol on the mesh": 0.018}, "spin_in_its_sphere_in_HSE06": {"s": 0.005, "p": 0.012}, "isotropic_a_MHz": {"HSE06": 33.7, "DD-PBE0": 32.2, "r²SCAN": 34.1, "PBEsol": 28.7, "PBEsol on the mesh": 21.2}, "core's_part_of_a_in_HSE06_MHz": -1.68, "axial_b_MHz": {"HSE06": 2.24, "DD-PBE0": 2.15, "r²SCAN": 2.27, "PBEsol": 1.8, "PBEsol on the mesh": 1.59}, "principal_values_in_HSE06_MHz": [38.2, 31.6, 31.3], "axis_of_b_in_HSE06": "-0.19 0.11 0.98"}, {"nucleus": "¹³C", "count": 2, "place_Å": "-1.07 -2.98 0.40", "from_the_nearest_atom_with_the_most_spin_Å": 3.4, "neighbours": "4 Si at 1.87 to 1.89 Å", "spin_on_each_atom": {"HSE06": 0.008, "DD-PBE0": 0.008, "r²SCAN": 0.008, "PBEsol": 0.008, "PBEsol on the mesh": 0.008}, "spin_in_its_sphere_in_HSE06": {"s": 0.004, "p": 0.002}, "isotropic_a_MHz": {"HSE06": 34.9, "DD-PBE0": 35.6, "r²SCAN": 34.5, "PBEsol": 34.9, "PBEsol on the mesh": 34.6}, "core's_part_of_a_in_HSE06_MHz": 0.73, "axial_b_MHz": {"HSE06": 0.4, "DD-PBE0": 0.38, "r²SCAN": 0.38, "PBEsol": 0.33, "PBEsol on the mesh": 0.24}, "principal_values_in_HSE06_MHz": [35.7, 34.6, 34.4], "axis_of_b_in_HSE06": "0.52 0.82 0.23"}, {"nucleus": "²⁹Si", "count": 2, "place_Å": "0.48 -2.09 1.03", "from_the_nearest_atom_with_the_most_spin_Å": 2.9, "neighbours": "3 C at 1.89 to 1.91 Å and 1 B at 1.93 Å", "spin_on_each_atom": {"HSE06": 0.05, "DD-PBE0": 0.048, "r²SCAN": 0.048, "PBEsol": 0.04, "PBEsol on the mesh": 0.038}, "spin_in_its_sphere_in_HSE06": {"s": 0.002, "p": 0.009, "d": 0.008}, "isotropic_a_MHz": {"HSE06": -16.4, "DD-PBE0": -14.6, "r²SCAN": -17.3, "PBEsol": -11.7, "PBEsol on the mesh": -10.4}, "axial_b_MHz": {"HSE06": -4.45, "DD-PBE0": -4.19, "r²SCAN": -4.8, "PBEsol": -3.28, "PBEsol on the mesh": -2.89}, "principal_values_in_HSE06_MHz": [-25.3, -12.5, -11.5], "axis_of_b_in_HSE06": "0.62 0.78 0.06"}], "agreement_between_methods": {"about": "Each is against HSE06. The overlap is 1 − Σ|s − s′|/Σ(|s| + |s′|) over all atoms, and is 1 where their spins are the same. The counts and the mean are over the shells above that have a principal value of 5 MHz or more in HSE06, and the mean is of the changes' sizes, in the principal value whose axis lies nearest to that of HSE06's largest.", "DD-PBE0": {"overlap_of_the_atoms'_spins": 0.97, "shells_with_the_same_sign_of_a": "8 of 8", "same_strongest_shell": true, "mean_change_in_the_largest_principal_value_percent": 6}, "r²SCAN": {"overlap_of_the_atoms'_spins": 0.98, "shells_with_the_same_sign_of_a": "8 of 8", "same_strongest_shell": true, "mean_change_in_the_largest_principal_value_percent": 3}, "PBEsol": {"overlap_of_the_atoms'_spins": 0.87, "shells_with_the_same_sign_of_a": "8 of 8", "same_strongest_shell": false, "mean_change_in_the_largest_principal_value_percent": 17}}, "host_crystal": {"space_group": "P6_3mc", "primitive_cell_Å": ["3.0779 0.0000 0.0000", "-1.5390 2.6655 0.0000", "0.0000 0.0000 10.0772"], "supercell_matrix": [[0, 4, 0], [2, -1, -1], [-5, -2, 0]], "nearest_image_Å": 12.3}, "run_times": ["a rough start in PBEsol or PBEsol+U, an HSE06 relaxation, and the couplings in HSE06 and then in the three other methods, and in PBEsol on a mesh, in VASP (161 atoms): 4,012 s on 16 vCPUs (AMD EPYC)."]}